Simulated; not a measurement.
{"formula": "La6AuAl2", "space_group": "P-62m", "property": "Mössbauer parameters", "of": {"nucleus": "197Au"}, "method": {"name": "r²SCAN", "program": "dft", "known_error": "Those of linear gold(I) were 11 to 38% too small, and those of square-planar gold(III) up to 1.9 mm/s off, most of all where the measured one is near zero. These runs use the DFT code's usual PAW data, as the ground state did."}, "notes": ["The hyperfine field rests on the calculated magnetic order, leaves out its orbital and dipolar parts, which can be as large, and isn't given as a value. It has hardly been tested at this nucleus, and may be several times off.", "Spin–orbit coupling is left out, which can move the gradients at and beside Au. In our tests it moved some heavy elements' by next to nothing, and Bi's in Bi₂Se₃ by over half.", "The gradients are those of the magnetic state, whose order, uneven filling of the orbitals or slight distortion can give a site a gradient or an asymmetry that the structure's symmetry forbids.", "The line was fitted to shifts from −1.47 to +2.45 mm/s, so one outside that range may be further off."], "caution": "The crystal's structure or ground state is in some doubt; see the notes after the results.", "structure": {"cell": {"a": 9.041, "c": 3.931}, "sites": [["La", "3f", 0.403, 0, 0], ["La", "3g", 0.7359, 0, 0.5], ["Au", "1a", 0, 0, 0], ["Al", "2d", "1/3", "2/3", 0.5]], "relaxed_in": "r²SCAN", "starting_structure": "a calculated one from the Alexandria database"}, "values": {"sites": {"Au": {"isomer_shift_mm_per_s": null, "quadrupole_splitting_mm_per_s": 3.2, "Vzz_1e21_V_per_m2": 30.1, "asymmetry": 0.03, "Vzz_axis": "along c", "contact_hyperfine_field_T": null}}}, "ground_state": {"method": "r²SCAN", "program": "dft", "energy_above_hull_meV_per_atom": 62, "magnetic_order": "ferromagnetic", "kind_of_order_is_decided_in_this_method": false}, "notes_on_the_results": {"notes": ["The parameters are for atoms at rest. Velocities are for the γ ray of 77.3 keV. The splitting has the sign of eQVzz, for the ground level's tabulated quadrupole moment Q of +547 mb (Stone, IAEA, INDC(NDS)-0833, 2021).", "At Au the isomer shift comes out as +7.32 mm/s.", "At Au the calculation gives a contact hyperfine field of −4.2 T, counted as positive along the crystal's net spin moment.", "By Löwdin's projections in the DFT code, Au's d orbitals hold 9.51 electrons, and dxy + dx²−y² − (dxz + dyz)/2 − dz² is −0.01, with z along the axis of Vzz. These counts move charge from anions to cations, so they compare only between sites with like neighbours, and to about 0.03 electron. A positive imbalance makes Vzz more positive, but uneven p orbitals, which aren't counted, often outweigh it.", "The isomer shift is against a source in Pt, from the density at the nucleus by a straight line that is fitted to the measured shifts of 12 sites. It misses those by nearly a fifth of their range, so the shift isn't given as a value.", "The remaining notes are on the crystal's structure and ground state.", "The magnetic order is undecided, since the lowest states are too close to rank with confidence. DFT often gives a metal weak moments that the real one lacks, so this one's may not be real.", "In its magnetic order, a distortion shifts atoms by up to 0.02 Å, which is averaged out in the structure that is given."]}, "run_times": {"this_property": ["r²SCAN single point with electric field gradients (9 atoms, 1,440 k-points, spin-polarised): 13 min on 16 vCPUs (Intel Xeon).", "r²SCAN single point with electric field gradients on a coarser k-mesh as a check (9 atoms, 660 k-points, spin-polarised): 2.4 min on 16 vCPUs (Intel Xeon).", "r²SCAN single point (9 atoms, 468 k-points, spin-polarised): 11 min on 16 vCPUs (AMD EPYC).", "Together these used 6.9 vCPU-hours."]}}